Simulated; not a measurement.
{"formula": "K2TeF6", "space_group": "P4_2/mnm", "property": "relaxed structure and formation energy", "method": {"name": "r²SCAN", "program": "dft", "known_error": "On oxides and halides in our tests, it missed measured formation enthalpies by 0.07 eV per atom and volumes by 1% on average. Its competing phases and elements may have used any of our builds. Put on one zero, their energies agreed within 0.13 meV per atom in nine of ten, but about one magnetic run in fifty ended in another state."}, "notes": ["A learned potential took the relaxation's first steps, and DFT finished it. No distortion of lower symmetry was looked for, except any that an order of spins or orbitals brings, so the crystal may be unstable against one.", "The values with spin–orbit coupling rest on a further run, with no atom moved. All the others leave it out.", "The hull is built from a list of measured and predicted phases of these elements, in the same method. Most of those were relaxed by a learned potential and then loosely by DFT, which in a few left the potential's cell as it was.", "A label such as F1 counts that element's sites, in the structure's order.", "The formation energy is relative to bcc K, trigonal Te and F₂ molecules.", "The gap of a halide in r²SCAN is typically 25 to 35% too narrow, by our tests.", "With spin–orbit coupling a gap in r²SCAN is usually too narrow, so it needn't be nearer the real one than the gap without."], "structure": {"cell": {"a": 5.614, "c": 11.495}, "sites": [["K", "4e", 0, 0, 0.3361], ["Te", "2a", 0, 0, 0], ["F", "4f", 0.2624, 0.2624, 0], ["F", "8j", 0.3242, 0.3242, 0.3651]], "relaxed_in": "r²SCAN", "before_relaxation": {"source": "a calculated one from the Open Quantum Materials Database", "space_group": "P4_2/mnm", "cell": {"a": 5.416, "c": 11.209}, "sites": [["K", "4e", 0, 0, 0.3337], ["Te", "2a", 0, 0, 0], ["F", "4f", 0.271, 0.271, 0], ["F", "8j", 0.3197, 0.3197, 0.3611]]}}, "values": {"formation_energy_eV_per_atom": -2.587, "energy_above_hull_meV_per_atom": 76, "cohesive_energy_eV_per_atom": 3.61, "band_gap_eV": 4.61, "gap_is_direct": true, "least_direct_gap_eV": 4.61, "density_g_per_cm3": 2.93, "volume_Å3_per_atom": 20.12, "magnetic_order": "none", "formation_energy_with_spin_orbit_eV_per_atom": -2.577, "band_gap_with_spin_orbit_eV": 4.39, "least_direct_gap_with_spin_orbit_eV": 4.39, "dimensions_of_bonding": 3, "is_polar": false, "nearest_neighbours_Å": {"Te–F": 2.08, "K–F": 2.6}, "neighbours": {"K": "6 F (2 at 2.60, 2 at 2.67 and 2 at 2.70 Å) [KF₆ octahedron, angles 62 to 104°]", "Te": "6 F (2 at 2.08 and 4 at 2.09 Å) [TeF₆ octahedron, angles 84 to 96°]", "F1": "1 Te at 2.08 Å and 2 K at 2.67 Å", "F2": "1 Te at 2.09 Å and 2 K at 2.60 and 2.70 Å"}, "shortest_distances_of_other_pairs_Å": {"K–K": 3.77}, "lowest_mixture_of_other_formulas": [{"formula": "KTeF5", "space_group": "Pbcm", "share_of_atoms": 0.778, "formation_energy_eV_per_atom": -2.576, "structure_is_from": "the Materials Project"}, {"formula": "KF", "space_group": "Fm-3m", "share_of_atoms": 0.222, "formation_energy_eV_per_atom": -2.929, "structure_is_from": "the Materials Project"}], "energy_above_that_mixture_meV_per_atom": 67}, "notes_on_the_results": {"notes": ["The crystal lies 76 meV per atom above another structure of this formula, one built by analogy with a form of K₂GeF₆, in space group P31c. That structure has a formation energy of −2.663 eV per atom and 16.3 Å³ per atom, and is listed with 18 atoms in its primitive cell. On its own mesh of k-points, that structure's gap is 5.1 eV in r²SCAN.", "The relaxed crystal is itself among the listed phases, one from OQMD.", "No moments survive from a start with parallel spins.", "The band gap is direct, at R. The valence bands are as high at a point near k = (0.41, 0, 0), to within 0.01 eV. Here k is in the reciprocal axes of the conventional cell."]}, "run_times": {"relaxation_and_ground_state": ["The learned potential PET-MAD, first guess at the structure, which DFT may not use (18 atoms): 9 s on 4 vCPUs (AMD EPYC).", "r²SCAN single point, 3 runs (18 atoms): from 10 s (16 k-points) to 33 s (32 k-points, spin-polarised) on 4 vCPUs (Intel Xeon), summing to 64 s.", "r²SCAN relaxation (18 atoms, 32 k-points, 5 steps): 38 s on 4 vCPUs (Intel Xeon).", "r²SCAN single point with band energies, 4 runs (18 atoms, 32 k-points): from 14 s (bands at 28 k-points) to 22 s (bands at 20 k-points) on 4 vCPUs (Intel Xeon), summing to 71 s.", "r²SCAN+SOC single point with band energies, 2 runs (18 atoms, 16 k-points): 12 s (with a search for the band edges over many further k-points) and 16 s (bands at 11 k-points) on 16 vCPUs (Intel Xeon).", "Together these used 20 vCPU-minutes."]}}